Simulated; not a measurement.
{"formula": "Y3NiRh2In3", "space_group": "P-62m", "property": "optical response and colour of a metal", "method": {"name": "r²SCAN", "program": "dft", "known_error": "In our tests on 21 metals, its reflectance near 633 nm missed the measured one by 4 percentage points in the median, but by 19 to 28 in copper, TiN and AuAl₂, and in an earlier test by 38 in VN."}, "notes": ["The spectrum is that of independent particles, without local fields or spin–orbit coupling. The free electrons' damping isn't calculated, but taken as 0.1 eV. The transitions between bands are smeared by 0.1 eV, and their lifetimes, which would smooth peaks and dips, are left out.", "A reflectance is a flat surface's at normal incidence, and the colour is that of its mirror reflection in daylight. They and ε are means over polarisations. The film is free-standing and has that mean ε, and the sunlight is AM1.5G. The sphere is far smaller than the wavelength, and a value for a range is a mean over photon energy. The dip is the lowest clear local minimum from 390 to 750 nm, and its place is only rough.", "The lowest plasmon is taken as the first energy at which ε₁ rises through zero with an ε₂ under 2, or under 5 if that zero is sharp. The strongest peak of energy loss can lie far higher. Over 8 eV ε₁ often grazes zero, so the plasmon can be many eV wide, and another zero could have counted. Its energy hasn't been tested against measurement."], "structure": {"cell": {"a": 7.49, "c": 3.82}, "sites": [["Y", "3f", 0.4109, 0, 0], ["Ni", "1a", 0, 0, 0], ["Rh", "2d", "1/3", "2/3", 0.5], ["In", "3g", 0.7521, 0, 0.5]], "relaxed_in": "r²SCAN", "starting_structure": "a calculated one from the Open Quantum Materials Database"}, "values": {"unscreened_plasma_energy_of_free_electrons_eV": 3.67, "least_unscreened_plasma_energy_over_polarisations_eV": 2.8, "polarisation_of_plasmon_and_onset": "along c", "lowest_plasmon_eV": 13.17, "interband_onset_eV": null, "reflectance_percent": {"450 nm": 51, "550 nm": 56, "633 nm": 48, "650 nm": 48}, "permittivity_at_633_nm": {"ε1": 1.7, "ε2": 16}, "dip_in_reflectance": {"wavelength_nm": 650, "reflectance_percent": 48}, "interband_ε2": {"0.5 eV": 72, "0.75 eV": 50, "1 eV": 37, "1.25 eV": 28, "1.5 eV": 20, "2 eV": 17, "3 eV": 12, "5 eV": 7.1}, "colour_CIELAB": {"L*": 78, "a*": -6, "b*": 2, "C*": 6}, "sunlight_absorbed_by_an_opaque_piece_percent": 40, "daylight_through_a_10_nm_film_percent": 24, "width_of_hyperbolic_range_eV": 0.0, "absorption_of_a_small_sphere_in_water_um2_per_um3": {"400 to 700 nm": 17, "700 to 1350 nm": 6.1}, "mean_interband_ε2_from_800_to_2500_nm": 39}, "ground_state": {"method": "r²SCAN", "program": "dft", "energy_above_hull_meV_per_atom": 0, "magnetic_order": "none"}, "notes_on_the_results": {"notes": ["The free electrons' plasma energy is 3.67 eV (2.8 across c and 5.0 along c). The plasmon is given for light polarised along c, where the crystal conducts best. That polarisation's ε₁ first rises through zero at 3.39 eV, but with an ε₂ of 9.6 that is too damped to count as a plasmon. The lowest zero that is sharp, or has little loss, is the plasmon at 13.17 eV.", "Up to 8 eV, the mean ε₂ of the transitions between bands has a local peak of 20 at 2.2 eV. For light polarised along c, the ε₂ of the transitions between bands is already over 1 at 0.3 eV, the lowest energy that is looked at, so no onset is given. A clear window, in which it stays under 1 just above the plasmon, is looked for only where the plasmon lies under 5 eV.", "At 633 nm, by axis, ε is 2.9 + 15i across c and −0.88 + 20i along c. Depending on the polarisation, it reflects 45% across c and 55% along c, a contrast of 9 points by the unrounded values.", "Between 0.5 and 5 eV, a small sphere of it in water absorbs with its most prominent peak at 1.80 eV, where its cross-section for each volume is 13 μm² per μm³ and ε is −1.5 + 13i for the polarisation that absorbs most. By 5 eV that cross-section has risen further, to 74. The sphere's plasmon needs ε₁ near −3.5 and a small ε₂.", "From 1.86 eV to 2.22 eV, ε₁ is negative for one polarisation and positive for another, and that is the widest of several such stretches. But to count as hyperbolic it has to be larger in size than ε₂ in both, and no such range is 0.05 eV wide. Within that stretch it comes nearest at 2.17 eV, where ε is 2.2 + 21i across c and −2.2 + 20i along c."]}, "run_times": {"this_property": ["r²SCAN single point with independent-particle optics (9 atoms, 396 k-points, 148 bands, k·p interpolation between the k-points): 94 s on 4 vCPUs (AMD EPYC)."]}}